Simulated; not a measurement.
{"formula": "CsAgTeS3", "space_group": "P2_1/c", "property": "phonon spectrum", "method": {"name": "harmonic phonons by finite displacements in r²SCAN+rVV10", "program": "The DFT code for the forces and phonopy 4.13 for the interpolation, with our own scripts for the force constants and sums", "known_error": "In our tests of r²SCAN on insulators without moments, the highest optical frequency at Γ, without any longitudinal shift, was typically 1.3% from the measured one (91 crystals) and the entropy at 298 K 1.2% (62), with nine in ten within about 6 and 4%, but one soft polar mode was 30% too low."}, "notes": ["The force constants are from frozen waves at 8 distinct wavevectors, on a superlattice that is at least 15 Å across.", "The LO–TO splitting is from Born charges and ε∞ found by perturbation theory with r²SCAN.", "The optical frequencies at Γ are without the shift of the longitudinal modes.", "The sums over the modes are given whether or not the crystal survives to each temperature, and leave out anharmonicity and thermal expansion.", "An instability between the calculated wavevectors could be missed, as could a weak one to a uniform strain.", "The Debye temperature is that of a Debye spectrum with the same mean frequency, and can lie far from the usual one, which rests on the sound waves.", "The dispersion's lines are in the reciprocal axes of the conventional cell, and run from Γ up to the wave that doubles the primitive cell. A point with * is interpolated, which is least sure for the lowest branches, and can make a real mode imaginary. At ζ = 0 the longitudinal modes have their shift for that direction.", "Wavevectors q are in the reciprocal axes of the conventional cell.", "The values leave out spin–orbit coupling.", "The remaining notes are on the crystal's structure and ground state.", "r²SCAN+rVV10 puts Cu's and Ag's filled d levels too high, so such a compound's gap is typically 0.6 to 1.1 eV too narrow, and can close."], "structure": {"cell": {"a": 7.827, "b": 10.795, "c": 8.571, "beta": 106.09}, "sites": [["Cs", "4e", 0.0099, 0.2329, 0.3824], ["Ag", "4e", 0.4248, 0.7464, 0.4787], ["Te", "4e", 0.42, 0.0074, 0.2289], ["S", "4e", 0.2433, 0.5532, 0.9012], ["S", "4e", 0.2431, 0.5461, 0.4661], ["S", "4e", 0.3772, 0.2269, 0.2223]], "relaxed_in": "r²SCAN+rVV10", "starting_structure": "a calculated one from the Materials Cloud three-dimensional crystals database, as copied in the data set Massive Atomic Diversity"}, "values": {"has_imaginary_modes": false, "highest_frequency_cm-1": 372, "optical_frequencies_at_gamma_cm-1": [32, 35, 35, 38, 41, 43, 48, 49, 51, 52, 52, 53, 56, 58, 60, 61, 64, 64, 66, 66, 69, 70, 73, 75, 76, 80, 82, 82, 85, 86, 90, 92, 102, 113, 114, 117, 120, 155, 157, 162, 166, 167, 177, 178, 182, 182, 186, 192, 203, 212, 214, 219, 222, 222, 227, 232, 239, 318, 319, 321, 326, 327, 333, 342, 343, 352, 354, 362, 365], "highest_longitudinal_frequency_at_gamma_cm-1": 372, "frequencies_at_zone_boundary_cm-1": {"q = (0, 1/2, 0)": [22, 22, 26, 26, 38, 38, 43, 43, 43, 43, 50, 50, 52, 52, 52, 52, 57, 57, 62, 62, 63, 63, 64, 64, 74, 74, 77, 77, 81, 81, 83, 83, 88, 88, 95, 95, 113, 113, 118, 118, 162, 162, 165, 165, 168, 168, 177, 177, 187, 187, 196, 196, 213, 213, 224, 224, 228, 228, 236, 236, 321, 321, 324, 324, 339, 339, 344, 344, 354, 354, 364, 364], "q = (1/2, 0, 1/2)": [26, 26, 31, 31, 37, 37, 41, 41, 43, 43, 46, 46, 50, 50, 58, 58, 59, 59, 63, 63, 64, 64, 67, 67, 72, 72, 73, 73, 80, 80, 84, 84, 86, 86, 96, 96, 118, 118, 120, 120, 158, 158, 162, 162, 169, 169, 180, 180, 189, 189, 197, 197, 216, 216, 221, 221, 228, 228, 231, 231, 321, 321, 326, 326, 334, 334, 340, 340, 359, 359, 363, 363], "q = (1/2, 1/2, 1/2)": [27, 27, 28, 28, 35, 35, 39, 39, 46, 46, 47, 47, 52, 52, 54, 54, 61, 61, 62, 62, 66, 66, 67, 67, 74, 74, 75, 75, 81, 81, 82, 82, 90, 90, 90, 90, 119, 119, 120, 120, 160, 160, 161, 161, 173, 173, 177, 177, 190, 190, 190, 190, 219, 219, 223, 223, 229, 229, 230, 230, 322, 322, 324, 324, 333, 333, 340, 340, 359, 359, 363, 363], "q = (1/2, 0, 0)": [29, 31, 35, 35, 38, 38, 41, 44, 44, 44, 48, 50, 51, 52, 53, 53, 57, 58, 59, 60, 61, 62, 64, 67, 67, 70, 75, 76, 82, 82, 84, 87, 90, 92, 93, 101, 114, 115, 117, 118, 155, 156, 164, 165, 168, 178, 182, 182, 182, 185, 195, 201, 211, 218, 220, 221, 222, 227, 234, 240, 319, 320, 323, 324, 326, 333, 340, 343, 353, 355, 364, 370], "q = (0, 0, 1/2)": [29, 29, 33, 33, 38, 38, 43, 43, 49, 49, 50, 50, 51, 51, 53, 53, 56, 56, 59, 59, 63, 63, 70, 70, 72, 72, 75, 75, 77, 77, 83, 83, 86, 86, 95, 95, 117, 117, 121, 121, 159, 159, 161, 161, 170, 170, 181, 181, 188, 188, 197, 197, 217, 217, 222, 222, 228, 228, 230, 230, 320, 320, 330, 330, 334, 334, 344, 344, 357, 357, 365, 365], "q = (1/2, 1/2, 0)": [31, 31, 37, 37, 38, 38, 40, 40, 44, 44, 47, 47, 52, 52, 54, 54, 59, 59, 60, 60, 62, 62, 65, 65, 70, 70, 76, 76, 80, 80, 84, 84, 88, 88, 96, 96, 115, 115, 118, 118, 160, 160, 166, 166, 169, 169, 179, 179, 188, 188, 195, 195, 213, 213, 222, 222, 228, 228, 236, 236, 321, 321, 323, 323, 334, 334, 339, 339, 354, 354, 367, 367], "q = (0, 1/2, 1/2)": [34, 34, 34, 34, 40, 40, 42, 42, 46, 46, 50, 50, 52, 52, 52, 52, 58, 58, 59, 59, 65, 65, 68, 68, 72, 72, 72, 72, 80, 80, 83, 83, 89, 89, 90, 90, 118, 118, 121, 121, 161, 161, 161, 161, 175, 175, 175, 175, 188, 188, 191, 191, 221, 221, 222, 222, 228, 228, 231, 231, 323, 323, 324, 324, 339, 339, 341, 341, 357, 357, 364, 364]}, "dispersion_cm-1": {"(ζ, 0, 0)": {"ζ = 0": [0, 0, 0, 32, 35, 35, 38, 42, 43, 48, 49, 51, 52, 52, 53, 56, 58, 60, 61, 63, 64, 66, 66, 69, 70, 73, 75, 76, 81, 82, 85, 85, 90, 92, 92, 102, 113, 114, 117, 120, 155, 157, 166, 166, 167, 177, 178, 182, 182, 186, 195, 203, 212, 218, 219, 222, 224, 227, 232, 239, 319, 319, 321, 326, 327, 333, 343, 343, 352, 355, 362, 371], "ζ = 1/4*": [18, 20, 26, 36, 36, 36, 39, 42, 43, 46, 46, 49, 51, 53, 55, 56, 57, 58, 61, 62, 64, 65, 66, 67, 69, 70, 75, 77, 79, 83, 84, 88, 90, 91, 93, 102, 114, 115, 116, 119, 155, 156, 165, 165, 168, 177, 180, 182, 182, 185, 195, 202, 212, 218, 219, 222, 223, 227, 233, 239, 318, 319, 322, 325, 326, 333, 341, 343, 353, 355, 363, 370], "ζ = 1/2": [29, 31, 35, 35, 38, 38, 41, 44, 44, 44, 48, 50, 51, 52, 53, 53, 57, 58, 59, 60, 61, 62, 64, 67, 67, 70, 75, 76, 82, 82, 84, 87, 90, 92, 93, 101, 114, 115, 117, 118, 155, 156, 164, 165, 168, 178, 182, 182, 182, 185, 195, 201, 211, 218, 220, 221, 222, 227, 234, 240, 319, 320, 323, 324, 326, 333, 340, 343, 353, 355, 364, 370]}, "(0, ζ, 0)": {"ζ = 0": [0, 0, 0, 32, 35, 35, 39, 41, 44, 48, 49, 51, 52, 52, 53, 56, 58, 60, 61, 63, 64, 66, 66, 70, 70, 73, 76, 76, 80, 81, 82, 85, 86, 90, 92, 102, 113, 114, 117, 120, 155, 162, 162, 166, 167, 177, 179, 182, 184, 186, 192, 203, 212, 214, 222, 222, 227, 230, 232, 239, 318, 321, 326, 327, 333, 343, 343, 347, 352, 355, 364, 365], "ζ = 1/4*": [12, 14, 23, 30, 33, 36, 39, 41, 45, 49, 50, 50, 52, 52, 53, 55, 58, 59, 61, 63, 63, 65, 65, 66, 71, 74, 77, 78, 79, 82, 83, 85, 86, 91, 91, 100, 113, 114, 117, 119, 158, 162, 162, 166, 167, 176, 178, 179, 185, 190, 191, 202, 212, 215, 220, 225, 228, 231, 231, 238, 319, 322, 324, 326, 335, 341, 343, 346, 353, 354, 364, 365], "ζ = 1/2": [22, 22, 26, 26, 38, 38, 43, 43, 43, 43, 50, 50, 52, 52, 52, 52, 57, 57, 62, 62, 63, 63, 64, 64, 74, 74, 77, 77, 81, 81, 83, 83, 88, 88, 95, 95, 113, 113, 118, 118, 162, 162, 165, 165, 168, 168, 177, 177, 187, 187, 196, 196, 213, 213, 224, 224, 228, 228, 236, 236, 321, 321, 324, 324, 339, 339, 344, 344, 354, 354, 364, 364]}, "(0, 0, ζ)": {"ζ = 0": [0, 0, 0, 32, 35, 35, 38, 42, 43, 48, 49, 51, 52, 52, 53, 56, 58, 60, 62, 63, 64, 66, 66, 69, 70, 73, 75, 76, 80, 81, 82, 85, 86, 90, 92, 102, 114, 117, 120, 120, 155, 157, 162, 166, 167, 178, 182, 182, 186, 187, 192, 203, 212, 216, 219, 222, 223, 227, 232, 239, 319, 321, 326, 327, 333, 342, 343, 352, 352, 355, 362, 368], "ζ = 1/4*": [15, 17, 26, 34, 35, 39, 41, 41, 44, 48, 49, 50, 50, 53, 53, 55, 56, 59, 62, 63, 64, 65, 66, 69, 70, 73, 74, 77, 78, 80, 83, 84, 87, 89, 91, 100, 115, 117, 120, 120, 157, 157, 161, 164, 167, 176, 180, 184, 184, 190, 192, 202, 213, 220, 220, 221, 224, 226, 231, 237, 319, 321, 327, 329, 332, 340, 343, 348, 356, 356, 363, 367], "ζ = 1/2": [29, 29, 33, 33, 38, 38, 43, 43, 49, 49, 50, 50, 51, 51, 53, 53, 56, 56, 59, 59, 63, 63, 70, 70, 72, 72, 75, 75, 77, 77, 83, 83, 86, 86, 95, 95, 117, 117, 121, 121, 159, 159, 161, 161, 170, 170, 181, 181, 188, 188, 197, 197, 217, 217, 222, 222, 228, 228, 230, 230, 320, 320, 330, 330, 334, 334, 344, 344, 357, 357, 365, 365]}}, "density_of_states": {"bin_width_cm-1": 20, "percent_of_modes": [1, 8, 16, 15, 9, 5, 1, 2, 8, 7, 3, 8, 0, 0, 0, 1, 8, 5, 3]}, "mean_frequency_cm-1": 147, "mean_frequency_by_element_cm-1": {"Cs": 56, "Ag": 70, "Te": 127, "S": 210}, "debye_temperature_of_the_mean_frequency_K": 283, "widest_gap_cm-1": 78, "branch_groups": [{"branches": 36, "range_cm-1": [0, 102], "kinetic_energy_percent": {"Cs": 32, "Ag": 30, "Te": 24, "S": 13}}, {"branches": 4, "range_cm-1": [113, 121], "kinetic_energy_percent": {"S": 84}}, {"branches": 12, "range_cm-1": [155, 203], "kinetic_energy_percent": {"S": 90}}, {"branches": 8, "range_cm-1": [211, 240], "kinetic_energy_percent": {"S": 94}}, {"branches": 12, "range_cm-1": [318, 372], "kinetic_energy_percent": {"S": 81, "Te": 19}}], "zero_point_energy_meV_per_atom": 27.4, "vibrational_free_energy_meV_per_atom": {"50 K": 26, "100 K": 19, "200 K": -8, "298 K": -45, "600 K": -203, "1000 K": -472}, "vibrational_entropy_J_per_K_mol_atoms": {"50 K": 8.4, "100 K": 18.3, "200 K": 32.0, "298 K": 41.2, "600 K": 58.0, "1000 K": 70.7}, "isochoric_heat_capacity_J_per_K_mol_atoms": {"50 K": 11.2, "100 K": 17.3, "200 K": 22.0, "298 K": 23.5, "600 K": 24.6, "1000 K": 24.8}, "isochoric_specific_heat_at_298_K_J_per_g_K": 0.303, "mean_on_site_force_constant_N_per_m": {"Cs": 29, "Ag": 42, "Te": 208, "S": 100}, "rms_displacement_along_one_axis_at_298_K_Å": {"Cs": 0.163, "Ag": 0.165, "Te": 0.125, "S": 0.14}, "rms_displacement_along_one_axis_at_0_K_Å": {"Cs": 0.051, "Ag": 0.053, "Te": 0.042, "S": 0.059}, "rms_displacement_by_axis_at_298_K_Å": {"Cs": {"a": 0.154, "b": 0.177, "c": 0.156}, "Ag": {"a": 0.172, "b": 0.148, "c": 0.174}, "Te": {"a": 0.133, "b": 0.115, "c": 0.124}, "S": {"a": 0.15, "b": 0.127, "c": 0.137}}}, "ground_state": {"method": "r²SCAN+rVV10", "program": "dft", "energy_above_hull_meV_per_atom": 0, "magnetic_order": "none"}, "notes_on_the_results": {"notes": ["The zone's boundary is listed only where a wave doubles the cell. The softest mode there has 36% of its kinetic energy on Cs, 27% on Ag, 20% on Te and 17% on S."]}, "run_times": {"this_property": ["r²SCAN+rVV10 single point, 163 runs: from 12 s (24 atoms, 48 k-points) to 3.0 min (48 atoms, 24 k-points) on 16 vCPUs, summing to 2.5 h.", "r²SCAN DFPT permittivity and Born charges with their ground state (24 atoms, 24 k-points, further k-points of its own for the field's response): 38 s on 16 vCPUs (AMD EPYC).", "phonopy, phonon spectrum and thermal properties from given force constants (24 atoms): 7 s on 4 vCPUs (AMD EPYC).", "phonopy, phonon density of states from given force constants (24 atoms): 3 s on 4 vCPUs (AMD EPYC).", "phonopy, phonon dispersion from given force constants (24 atoms): 2 s on 4 vCPUs (AMD EPYC).", "Together these used 41 vCPU-hours."]}}